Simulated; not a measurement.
{"formula": "Zr4CoSn", "space_group": "P4/mcc", "property": "magnetic ground state among collinear orders", "method": {"name": "r²SCAN", "program": "dft", "known_error": "On metals of V to Ni other than oxides and halides in our tests, it told rightly whether a magnet has a net moment or is an antiferromagnet in 82 of 96, made strong magnets' net moments 14% too large on average, and gave moments to 13 of 22 that have no magnetic order. Its competing phases and elements may have used any of our builds. Put on one zero, their energies agreed within 0.13 meV per atom in nine of ten, but about one magnetic run in fifty ended in another state."}, "notes": ["The moments are spins alone, and a site's is that within a sphere whose radius is about 0.4 of its atom's shortest bond.", "The values with spin–orbit coupling rest on a further run, with no atom moved and the spins started along c. All the others leave it out.", "r²SCAN puts the magnetic metals Cr, Fe and Co too low in energy beside many of their compounds, so one that has been made can seem unstable, most of all where that element is among its competing phases.", "Plain r²SCAN's moments in the antiferromagnetic metals that we tested were about right where the measured ones are large, but 1 to 2 μB too high where those are about 2 μB or less. Plain r²SCAN also gives moments, small or large, to many metals that have no magnetic order."], "caution": "Some of these results are doubtful; see the notes after them.", "structure": {"cell": {"a": 6.661, "c": 5.645}, "sites": [["Zr", "8m", 0.1398, 0.3169, 0], ["Co", "2a", 0, 0, 0.25], ["Sn", "2c", 0.5, 0.5, 0.25]], "relaxed_in": "r²SCAN", "starting_structure": "a calculated one from the Alexandria database"}, "values": {"magnetic_order": "antiferromagnetic", "kind_of_order_is_decided_in_this_method": false, "net_moment_μB_per_formula_unit": 0.0, "site_moments_μB": {"Co": [0.31, -0.31]}, "with_spin_orbit": {"sizes_of_spin_moments_μB": {"Co": 0.19}}, "without_it_on_the_same_k_points": {"sizes_of_spin_moments_μB": {"Co": 0.23}}, "list_of_orders": [{"order": "the ground state's order (spins opposed in half of the Co–Co pairs at 2.83 Å and all at 6.65 Å)", "energy_meV_per_magnetic_atom": -1.3}, {"order": "spins opposed in all of the Co–Co pairs at 2.83 Å and half at 6.65 Å", "energy_meV_per_magnetic_atom": -0.4}, {"order": "spins opposed in all of the Co–Co pairs at 2.83 Å and all at 6.65 Å", "energy_meV_per_magnetic_atom": -0.1}, {"order": "no moments", "energy_meV_per_magnetic_atom": 0}]}, "ground_state": {"method": "r²SCAN", "program": "dft", "energy_above_hull_meV_per_atom": 88}, "notes_on_the_results": {"notes": ["By their coarse meshes of k-points, the list's energies can be several meV off.", "The magnetic order is undecided, since the lowest states are too close to rank with confidence. The values are for one of them. Spins are opposed in half of the Co–Co pairs at 2.82 Å. The spins form (111) layers 1.8 Å apart, two up and two down. DFT often gives a metal weak moments that the real one lacks, so this one's may not be real.", "This is the lowest state found from ten collinear starts. The list's distances and energies, per Co, are from rougher runs with fewer k-points, on the structure relaxed from parallel spins. With the two compared states relaxed and with the full k-points, this state lies 1.1 meV per Co below the state without moments."]}}